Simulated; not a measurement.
{"formula": "Ca2(AsO4)Cl", "space_group": "Pbcm", "property": "effective masses", "method": {"name": "r²SCAN without spin–orbit coupling or phonons, as the bare bands' conductivity masses, averaged over each edge's carriers at 300 K", "program": "The DFT code and BoltzTraP2 26.3.1", "known_error": "In our tests against HSE06 with spin–orbit coupling, r²SCAN's mean masses were 8% off for the electrons of 12 semiconductors and 13% off for the holes of nine, which were mostly too light."}, "notes": ["A carrier's mass is the harmonic mean over directions.", "The distance to the next band is the least at one k-point, among the states within 0.1 eV of the edge.", "Values are capped at 50 mₑ. A heavier mass is only rough, and the interpolation's noise can make it far too light.", "Coordinates of k are in the reciprocal axes of the conventional cell.", "The remaining notes are on the crystal's structure and ground state.", "The gap in r²SCAN is typically 20 to 30% too narrow, by our tests."], "values": {"electron_mass_mₑ": 0.52, "electron_masses_by_direction_mₑ": {"along c": 0.49, "along a": 0.51, "along b": 0.55}, "electron_density_of_states_mass_mₑ": 0.51, "effective_density_of_conduction_states_at_300_K_per_cm3": 9.1e+18, "conduction_bottom_at": "Γ", "distance_to_the_next_conduction_band_eV": 0.91, "hole_mass_mₑ": 2.1, "hole_masses_by_direction_mₑ": {"along b": 0.71, "along c": 33, "along a": "over 50"}, "hole_density_of_states_mass_mₑ": 6.3, "effective_density_of_valence_states_at_300_K_per_cm3": 4e+20, "valence_top_at": "zone-boundary point k = (0.5, 0, 0)", "distance_to_the_next_valence_band_eV": 0.0}, "structure": {"cell": {"a": 6.304, "b": 7.102, "c": 11.028}, "sites": [["Ca", "4c", 0.1238, 0.25, 0], ["Ca", "4d", 0.3606, 0.5241, 0.25], ["As", "4c", 0.6275, 0.25, 0], ["O", "8e", 0.2101, 0.5667, 0.0281], ["O", "8e", 0.4676, 0.2361, 0.6231], ["Cl", "4d", 0.009, 0.8036, 0.25]], "relaxed_in": "r²SCAN", "starting_structure": "a measured one from the Crystallography Open Database"}, "ground_state": {"method": "r²SCAN", "program": "dft", "energy_above_hull_meV_per_atom": 0, "magnetic_order": "none"}, "notes_on_the_results": {"notes": ["Holes, whose edge lies at the zone-boundary point k = (0.5, 0, 0): 0.71 mₑ along b, 32.6 along c and 160 along a, with a harmonic mean of 2.08. Their density-of-states mass, with all bands and valleys, is 6.33 mₑ. At the edge's own wavevector, the next band lies 0.06 eV lower. Among the states within 0.1 eV of the edge, that vertical distance falls to zero."]}, "run_times": {"this_property": ["r²SCAN single point with band energies, 5 runs (32 atoms, 24 k-points): from 21 s (bands at 30 k-points) to 64 s (bands at 320 k-points) on 16 vCPUs (AMD EPYC), summing to 4.0 min.", "BoltzTraP2, band interpolation and Boltzmann transport (32 atoms, 5 bands, 409 irreducible k-points): 3 s on 4 vCPUs (AMD EPYC).", "Together these used 64 vCPU-minutes."]}}